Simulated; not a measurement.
{"material": "amorphous Sn₈₀Ge₁₄Zn₆ oxide", "nominal_atomic_percent": {"Ge": 4.76, "O": 65.99, "Sn": 27.21, "Zn": 2.04}, "how_its_cells_were_made": "The learned potential PET-MAD-S 1.6 cooled 6 melts of about 100 atoms (starting temperature 3200 to 3600 K) at 70 to 78 K/ps, with its pressure corrected to DFT's, to 45% of their starting temperature, and then to 300 K in a few ps. VASP, in r²SCAN+rVV10 without spin, then relaxed each glass's atoms and volume at 0 K. Springs kept the hot anions from pairing. So fast a quench leaves more disorder than a real glass has, and the composition may really crystallise or unmix.", "cells": 6, "density": {"method": "The volume that VASP's r²SCAN+rVV10 gave after the learned potential's quench.", "known_error": "It was 4% from the measured density (root mean square) in 45 oxide glasses and dense films.", "g_per_cm3": 6.14}, "thermal_conductivity": {"method": "Calculated by the harmonic theory of Allen and Feldman, in r²SCAN+rVV10 without spin, by our plane-wave PAW DFT code. That relaxed each cell's atoms again at its volume, to 0.003 eV/Å, and found its force constants by perturbation theory, at 500 eV and Γ. They were interpolated to 4×4×4 wavevectors, with the long-ranged forces of the Born charges. A mode's diffusivity sums its couplings to the others by the heat flux, and we gave that sum's delta function a Gaussian's standard deviation of 1.1 meV, which is four spacings of the lower half of the modes. The modes have Bose–Einstein statistics, and the structure is frozen at every temperature. Anharmonicity, the long free paths of sound waves, any electrons' heat and a film's interfaces are left out.", "known_error": "It usually reads low, and it failed its check on films. For about 55 bulk oxide glasses at room temperature, it gave a median 0.8 of the measured value, and 0.65 to 1.1 for eight in ten. About a quarter of those were measured as diffusivities, which we multiplied by our own heat capacities. For 19 oxide and nitride films the median was 0.8 too, but that range was 0.5 to 1.6, and it predicted the changes between one laboratory's films no better than assuming none. In–Zn and In–Ga–Zn oxides read 0.45 to 0.75, and no oxide of Hf or Zr could be checked. Other temperatures are nearly unchecked, and the cold values can be much lower still, as Si₃N₄'s was at 100 K.", "numerical_tests": "In tests on three to fourteen oxide cells each, other k-points, a higher cutoff or HSE06 moved the value at 300 K by under 2%. Twice the atoms moved Al₂O₃'s by 2%, and SiO₂'s by −1 ± 8%. VASP's force constants, with our own sum, agreed within 3% in two cells.", "at_300_k_w_per_m_k": 0.769, "its_standard_error_over_the_cells": 0.03, "by_cell_at_300_k_w_per_m_k": {"1": 0.798, "2": 0.65, "3": 0.836, "4": 0.816, "5": 0.787, "6": 0.727}, "thermal_diffusivity_at_300_k_mm2_per_s": 0.32, "by_temperature_w_per_m_k": {"100 K": 0.417, "150 K": 0.556, "200 K": 0.653, "250 K": 0.721, "300 K": 0.769, "400 K": 0.828, "500 K": 0.861, "600 K": 0.881}}, "minimum_thermal_conductivity": {"method": "Cahill and Pohl's formula, for comparison, with the speeds of sound from Voigt's averages of VASP's r²SCAN+rVV10 elastic constants. For those a learned potential proposed how the ions follow a strain.", "known_error": "For about 75 oxides and nitrides, the value at 300 K was a median 1.0 times the measured one, and 0.7 to 1.6 for eight in ten. Such cells' Young's moduli average about a fifth under the measured ones, so the speeds are probably a tenth low.", "longitudinal_and_transverse_speeds_km_per_s": [5.17, 2.68], "at_300_k_w_per_m_k": 0.95, "at_high_temperature_w_per_m_k": 1.1}, "thermodynamics": {"method": "Our harmonic sums over the same r²SCAN+rVV10 modes of our DFT code, at constant volume.", "known_error": "They weren't checked against measurements. They leave out anharmonicity, expansion, the glass transition and the configurational entropy.", "heat_capacity_j_per_g_k": {"100 K": 0.162, "150 K": 0.243, "200 K": 0.307, "250 K": 0.355, "300 K": 0.391, "400 K": 0.437, "500 K": 0.464, "600 K": 0.481}, "vibrational_entropy_at_300_k_j_per_k_and_mole_of_atoms": 19.5, "zero_point_energy_mev_per_atom": 70.0}, "vibrations": {"method": "Our sums over the same harmonic r²SCAN+rVV10 modes and Allen–Feldman diffusivities of our DFT code, with the cells pooled. A participation ratio is 1 where all atoms share a mode's energy equally.", "known_error": "They weren't checked against measurements. In four cells of various glasses, VASP's wavenumbers agreed within about 5 cm⁻¹ (root mean square). So small a cell describes the lowest band poorly, and overstates a localised mode's participation ratio.", "columns": ["per cent of the modes", "their mean diffusivity in mm²/s", "per cent of the conductivity at 300 K", "their mean participation ratio at Γ", "per cent of the infrared intensity at Γ, by the Born charges of every cell"], "by_wavenumber_per_cm": {"0 to 50": [1.4, 1.012, 6.0, 0.18, 0.1], "50 to 100": [6.9, 0.537, 15.3, 0.27, 0.9], "100 to 150": [9.7, 0.431, 16.9, 0.32, 1.6], "150 to 200": [9.7, 0.388, 14.9, 0.38, 3.8], "200 to 250": [9.4, 0.318, 11.4, 0.4, 5.9], "250 to 300": [8.3, 0.26, 7.8, 0.38, 7.7], "300 to 350": [6.3, 0.212, 4.6, 0.34, 8.2], "350 to 400": [5.7, 0.189, 3.5, 0.27, 8.2], "400 to 450": [6.0, 0.216, 3.9, 0.27, 10.3], "450 to 500": [5.8, 0.244, 3.9, 0.26, 10.9], "500 to 550": [6.1, 0.24, 3.7, 0.25, 10.7], "550 to 600": [5.2, 0.233, 2.8, 0.22, 8.3], "600 to 650": [4.7, 0.216, 2.1, 0.2, 6.9], "650 to 700": [4.4, 0.194, 1.6, 0.18, 5.1], "700 to 750": [3.9, 0.141, 0.9, 0.13, 3.9], "750 to 800": [3.3, 0.107, 0.5, 0.09, 3.4], "800 to 850": [2.1, 0.052, 0.1, 0.05, 2.4], "850 to 900": [1.0, 0.045, 0.1, 0.03, 1.2], "900 to 950": [0.2, 0.008, 0.0, 0.02, 0.4], "950 to 1000": [0.1, 0.012, 0.0, 0.01, 0.1]}}, "dielectric_response": {"method": "Perturbation theory in r²SCAN+rVV10 by our DFT code, on a shifted 2×2×2 mesh, with the ions' part from the harmonic modes at Γ. One soft mode can dominate that part in a cell, so these are medians over every cell.", "known_error": "These weren't themselves checked against measurements. In 356 oxide cells both constants were a median 2% above those of a method in VASP, whose static constant erred by about 25% against measured oxides. That one was 1.6 to 1.8 times too high for five of nine films with much La or Zr, and only 0.4 to 0.6 of the four highest measured constants, those of Nb₂O₅, SrTa₂O₆, LaLuO₃ and a bismuth borate.", "electronic_dielectric_constant": 4.15, "static_dielectric_constant": 14.4, "mean_born_charges_e": {"Ge": 3.63, "O": -2.03, "Sn": 4.12, "Zn": 2.28}}, "run_times": ["r²SCAN+rVV10 relaxation, perturbation theory with a field and Allen–Feldman sums in our DFT code, 6 runs (100 atoms): 638 to 821 s each on 16 vCPUs (AMD EPYC)."]}